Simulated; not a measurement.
{"title": "The residual resistivity of amorphous Ta54N36O10", "composition, at.%": {"Ta": 54.3, "N": 35.7, "O": 10.0}, "series": ["The residual resistivity of amorphous Ta–N–O with Ta:N about 3:2", "The residual resistivity of amorphous Ta–N–O with about 10 at.% O"], "method": "The Kubo–Greenwood formula, summed by our own script on the levels and velocities of plane-wave PAW DFT in VASP 6.6.1, in r²SCAN, PBEsol and LDA, all on structures that PBEsol relaxed at 520 eV on 2×2×2 k-points. Each method has one self-consistent run on each cell, on 8 other inequivalent k-points, at 400 eV, with a Gaussian smearing of 0.1 eV and the PBE PAW datasets N, O and Ta. The runs have no spin, and no moments were tried. A periodic cell conducts perfectly by itself, so each one's conductivity, as a mean over directions, was summed with an added scattering rate η of 0.1 to 0.5 eV (a Lorentzian's half width), and fitted to 1/(ρ + aη) + cη. The result is the cells' mean ρ, and the extrapolation is our own. The atoms are at rest, so it leaves out phonons, as well as grain boundaries, surfaces, spin–orbit coupling and localisation beyond the cell.", "structures found by": "Three glasses of 140 atoms in a cube were quenched on the learned potential PET-MAD-XS, which has no spin, with every mass set to 40 u. Each random packing was held at 4200 K for 4 ps, cooled to 1260 K at a fixed volume, in 20 ps, and then further at zero pressure. The learned potential PET-MAD relaxed its atoms, and PBEsol then relaxed those and its volume. That is a far faster quench than any real one, and a deposited film may be less dense, differently ordered, partly crystalline or of several phases.", "our tests": "We haven't tested the size of the glass's cell, or the speed of its quench.", "lab check": "This method missed its lab check on glasses. r²SCAN (or PBEsol, for one with moments) was off by a factor of 1.5 on average, where our limit for passing is 1.35, against the measured resistivities of 14 amorphous alloys of transition metals with Si, Al or N. It was too low for 12 of them, and sevenfold too low for the richest in Si. It also put two of Ti with Si in the wrong order, among three pairs that differ only in composition. All were of two elements, only one had N, and none had Cu, Ru, Rh, Ir, B, C, O or two transition metals.", "doubts": ["Some of these results are doubtful; see the notes after them."], "results": {"r²SCAN": {"the residual resistivity, in µΩ·cm": 314, "the same from each cell alone, µΩ·cm": [322, 301, 320], "the same from η of 0.2 to 0.6 eV, µΩ·cm": 308, "states at the Fermi level, per eV and atom": 0.34}, "PBEsol": {"the residual resistivity, in µΩ·cm": 285, "the same from each cell alone, µΩ·cm": [290, 277, 287], "the same from η of 0.2 to 0.6 eV, µΩ·cm": 280, "states at the Fermi level, per eV and atom": 0.38}, "LDA": {"the residual resistivity, in µΩ·cm": 280, "the same from each cell alone, µΩ·cm": [285, 273, 282], "the same from η of 0.2 to 0.6 eV, µΩ·cm": 275, "states at the Fermi level, per eV and atom": 0.38}}, "the methods' range, as % of their mean": 12, "each element's rough share of the states at the Fermi level within the atoms' spheres, in r²SCAN, %": {"Ta": 91, "N": 7, "O": 2}, "the relaxed cells, in PBEsol": {"density, g/cm³": 13.3, "shortest and typical distance from an atom of the first element to the nearest of the second, Å": {"O–O": [2.23, 2.62], "O–N": [2.43, 2.67], "O–Ta": [1.9, 2.02], "N–N": [2.45, 2.74], "N–Ta": [1.87, 2.04], "Ta–Ta": [2.57, 2.81]}}, "the first cell": {"vectors, Å": [[12.268, 0.0, 0.0], [0.0, 12.268, 0.0], [0.0, 0.0, 12.268]], "atoms, Å": [["N", 11.95, 7.6, 0.91], ["N", 3.42, 0.75, 3.46], ["N", 10.06, 8.54, 7.71], ["N", 11.68, 3.56, 5.62], ["N", 0.18, 10.32, 7.36], ["N", 8.09, 9.56, 10.32], ["N", 7.38, 6.97, 4.8], ["N", 2.78, 7.1, 11.37], ["N", 4.8, 2.41, 0.47], ["N", 9.56, 3.88, 3.53], ["N", 7.01, 12.07, 10.43], ["N", 2.26, 0.76, 10.08], ["N", 3.36, 3.78, 3.44], ["N", 4.77, 0.48, 7.2], ["N", 1.79, 5.04, 0.98], ["N", 2.32, 3.21, 9.57], ["N", 4.88, 5.42, 1.0], ["N", 12.15, 5.29, 8.04], ["N", 8.36, 2.19, 1.66], ["N", 4.54, 5.68, 5.32], ["N", 6.2, 8.02, 1.4], ["N", 5.37, 9.53, 6.39], ["N", 1.67, 9.94, 5.06], ["N", 8.36, 9.51, 4.65], ["N", 7.85, 4.25, 0.2], ["N", 6.84, 4.78, 10.06], ["N", 12.01, 8.6, 4.09], ["N", 0.63, 0.12, 3.75], ["N", 11.19, 3.24, 10.1], ["N", 12.24, 7.97, 10.15], ["N", 9.61, 0.76, 11.15], ["N", 9.74, 9.14, 0.07], ["N", 2.76, 10.07, 9.07], ["N", 9.98, 6.41, 9.62], ["N", 6.76, 10.58, 2.94], ["N", 6.48, 4.24, 7.18], ["N", 1.7, 0.64, 7.02], ["N", 5.04, 10.87, 11.8], ["N", 11.35, 3.47, 1.37], ["N", 4.86, 2.47, 9.17], ["N", 10.42, 5.42, 11.88], ["N", 8.23, 2.45, 5.81], ["N", 4.86, 6.52, 8.68], ["N", 6.77, 1.18, 3.68], ["N", 0.15, 1.26, 12.13], ["N", 3.02, 6.83, 2.93], ["N", 3.19, 8.03, 5.82], ["N", 2.02, 11.6, 1.26], ["N", 10.29, 5.89, 2.33], ["N", 9.13, 4.78, 7.51], ["O", 11.42, 0.67, 5.89], ["O", 11.91, 0.65, 9.31], ["O", 4.15, 4.48, 10.66], ["O", 4.85, 2.45, 5.49], ["O", 8.38, 2.63, 9.74], ["O", 7.18, 1.23, 7.75], ["O", 10.24, 10.8, 9.97], ["O", 6.61, 4.69, 3.09], ["O", 3.67, 4.42, 7.53], ["O", 0.42, 10.7, 10.33], ["O", 9.88, 1.94, 7.64], ["O", 1.58, 9.2, 0.44], ["O", 9.38, 11.29, 3.03], ["O", 7.84, 11.81, 5.94], ["Ta", 3.5, 0.6, 5.54], ["Ta", 11.95, 5.51, 0.99], ["Ta", 1.91, 2.15, 3.52], ["Ta", 9.45, 4.13, 1.45], ["Ta", 8.03, 3.16, 7.78], ["Ta", 6.34, 1.14, 5.8], ["Ta", 10.3, 10.66, 1.3], ["Ta", 6.64, 10.47, 5.06], ["Ta", 3.62, 11.56, 10.51], ["Ta", 0.33, 0.28, 1.68], ["Ta", 5.87, 4.12, 11.83], ["Ta", 11.66, 3.38, 3.43], ["Ta", 0.76, 11.62, 5.7], ["Ta", 6.94, 5.97, 1.34], ["Ta", 10.77, 0.23, 3.84], ["Ta", 5.85, 0.61, 12.15], ["Ta", 8.62, 8.03, 9.2], ["Ta", 8.14, 2.07, 11.91], ["Ta", 0.16, 9.19, 2.05], ["Ta", 1.73, 8.03, 4.24], ["Ta", 3.59, 2.32, 10.95], ["Ta", 2.14, 5.02, 11.12], ["Ta", 9.77, 4.05, 5.59], ["Ta", 10.72, 7.56, 11.41], ["Ta", 4.37, 10.75, 7.86], ["Ta", 11.41, 11.99, 11.32], ["Ta", 3.4, 3.88, 5.48], ["Ta", 6.22, 6.79, 10.2], ["Ta", 5.34, 4.42, 8.76], ["Ta", 3.36, 10.24, 0.68], ["Ta", 1.68, 4.26, 8.03], ["Ta", 9.74, 7.77, 1.81], ["Ta", 0.42, 5.36, 5.87], ["Ta", 8.67, 2.1, 3.78], ["Ta", 6.13, 9.93, 10.27], ["Ta", 1.98, 7.25, 1.1], ["Ta", 1.37, 11.62, 8.65], ["Ta", 2.03, 9.08, 7.25], ["Ta", 7.95, 0.06, 1.95], ["Ta", 2.27, 11.17, 3.36], ["Ta", 10.18, 1.76, 9.56], ["Ta", 7.83, 8.31, 12.12], ["Ta", 1.68, 5.19, 3.18], ["Ta", 11.42, 9.49, 9.01], ["Ta", 5.39, 7.59, 5.28], ["Ta", 6.21, 2.41, 2.02], ["Ta", 3.38, 0.95, 1.37], ["Ta", 7.38, 8.36, 3.16], ["Ta", 0.96, 2.94, 0.8], ["Ta", 5.27, 12.05, 3.17], ["Ta", 4.73, 7.34, 0.02], ["Ta", 1.68, 9.08, 10.66], ["Ta", 10.2, 9.57, 3.93], ["Ta", 11.44, 6.6, 3.9], ["Ta", 4.7, 5.45, 3.29], ["Ta", 4.34, 8.47, 2.69], ["Ta", 8.61, 11.21, 11.37], ["Ta", 5.82, 0.69, 9.1], ["Ta", 7.55, 5.85, 6.54], ["Ta", 8.71, 8.29, 6.17], ["Ta", 3.5, 6.49, 7.12], ["Ta", 8.55, 5.75, 3.65], ["Ta", 6.2, 10.14, 1.03], ["Ta", 6.11, 8.25, 7.81], ["Ta", 3.13, 1.52, 8.28], ["Ta", 1.03, 7.02, 8.63], ["Ta", 0.95, 2.36, 6.08], ["Ta", 11.67, 5.12, 10.13], ["Ta", 3.8, 8.21, 9.51], ["Ta", 8.56, 5.65, 11.08], ["Ta", 3.51, 3.8, 1.39], ["Ta", 3.77, 9.93, 5.16], ["Ta", 11.66, 8.66, 6.21], ["Ta", 0.71, 2.2, 10.35], ["Ta", 9.38, 0.72, 6.12], ["Ta", 10.43, 6.34, 7.52]]}, "notes_on_the_results": {"doubts": ["Above about 300 µΩ·cm, localisation and the functionals' too small gaps matter, so the true value may be far higher."]}, "run_times": ["melting and quenching, on the learned potential PET-MAD-XS, 3 runs (140 atoms): 1,040 to 1,248 s each on 4 vCPUs (AMD EPYC).", "relaxations with the learned potential PET-MAD, and not DFT, 3 runs (140 atoms): 31 to 59 s each on 4 vCPUs (AMD EPYC).", "PBEsol relaxation, in VASP, 7 runs (140 atoms): 980 to 2,421 s each on 32 vCPUs (AMD EPYC, Intel Xeon).", "r²SCAN single point with optical matrix elements, in VASP, 3 runs (140 atoms): 748 to 977 s each on 32 vCPUs (AMD EPYC).", "PBEsol single point with optical matrix elements, in VASP, 3 runs (140 atoms): 461 to 727 s each on 32 vCPUs (AMD EPYC).", "LDA single point with optical matrix elements, in VASP, 3 runs (140 atoms): 594 to 710 s each on 32 vCPUs (AMD EPYC)."]}